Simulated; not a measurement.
{"material": "A free film of polar orthorhombic (Pca2₁) ZrO2 with (001) faces, 6 layers of cations thick, in a 1×2 cell, at its crystal's own lattice, with 2 × (OH⁻ added on the polarisation's positive face and H⁺ added on its negative one) in the cell, doped with 1 × (1 N for O and 1 F for O) in the cell", "series": ["A free film of polar orthorhombic (Pca2₁) ZrO2 with (001) faces, 6 layers of cations thick, in a 1×2 cell, at its crystal's own lattice, with 2 × (OH⁻ added on the polarisation's positive face and H⁺ added on its negative one) in the cell, doped with 1 × (a dopant's neutral group) in the cell. What changes is the dopant.", "A free film of a compound in the phase polar orthorhombic (Pca2₁) with (001) faces, 6 layers of cations thick, in a 1×2 cell, at its crystal's own lattice, with 2 × (OH⁻ added on the polarisation's positive face and H⁺ added on its negative one) in the cell, doped with 1 × (1 N for O and 1 F for O) in the cell. What changes is the compound.", "A free film of ZrO2, 6 layers of cations thick, with 4 in each, at its crystal's own lattice, doped with 1 × (1 N for O and 1 F for O) in the cell. What changes is the phase and its face."], "method": "Plane-wave PAW DFT in VASP 6.6.1, with static nuclei and a 600 eV cutoff, on a neutral periodic film of Zr24O48H4FN with 14 Å of vacuum and a dipole correction. It was cut from the crystal's r²SCAN+rVV10 structure (indexed on a cell of 5.273, 5.062 and 5.085 Å at 90.0°, 90.0° and 90.0°), with a face of 5.062 × 10.546 Å at 90.0°. Energies are on a 2×1 k-mesh that is shifted off Γ. Levels are on a 2×1 one with Γ, which can miss a band's edge, and so are HSE06's energies, as differences from r²SCAN+rVV10's. One-shot HSE06 is HSE06's energy and levels on r²SCAN+rVV10's orbitals, without self-consistency. There is no vibrational energy, substrate or electrode. The cell has 24 cation sites, 4 in each layer, so the dopants aren't dilute. At each depth the learned potential PET-MAD, with an electrostatic term of ours, searched their sites and surroundings, from the undoped film's r²SCAN+rVV10 structure. The dopants stay in the named layers of cations, or for an anion beside them, and anything that only balances their charge may lie about a layer further. The middle is only 2 layers under a face's, so it isn't the bulk. It is both central layers, which dopants may share, so the sign of the vacuum's step there can depend on which the search took. The faces' water and hydroxyls start as in the undoped film. Their protons may move, and their O may be replaced or taken, but they weren't otherwise searched again. A vacancy is the undoped film's site that ends empty, so one at an adsorbed water's or hydroxyl's place means that this has filled the vacancy in the lattice. r²SCAN+rVV10 relaxed the lowest few, with every atom free and steps from PET-MAD, and the other functionals' values are single points on the lowest that keeps the phase, or failing that the lowest. For the solution energy the undoped film takes up 1 HF and 1 NH3 and gives off 2 H2O, with molecules as free ones at 0 K. By our own mark, a doped film keeps its phase if the bonds of the half of its cations that lie furthest from the dopants are, as vectors, within 0.16 Å of the undoped film's on average.", "known_errors": ["r²SCAN+rVV10's segregation energies, against 4 estimated from annealed surfaces (Y in ZrO2 and Al2O3, Ca in MgO and Mg in Al2O3): 143% off on average (our mark is 50%), and 3 are too large in size; 4 of 4 have the right sign. This missed our marks. Their trends across dopants, and the solution energies, are unchecked.", "The crystals' ionisation energies in HSE06, one-shot or self-consistent, against 9 from photoemission on oxides and GaN: 7% off on average (our mark is 10%), and 3 are too large in size; the changes between them are 71% off (mark 50%), and 24 of 27 go the right way. This missed our marks.", "A search with twice the effort, from another seed, found a lower form, by over 0.05 eV a cell, in 3 of 35 of the dopants' depths that keep their phase. The largest gain was 1.05 eV a cell, or 70% of their mean solution energy.", "With hydrogen on the faces, the levels depend on which of several nearly tied arrangements is lowest. In 33 of our first 94 watered films with several forms, those within 0.1 eV of each other differed by over 0.5 eV in the vacuum's step, and by up to 1.9 eV, or 30% of an ionisation energy.", "In PBEsol, Quantum ESPRESSO's energies for each area differ from VASP's by 1.1% on average, in 82 of our bare films.", "On average over the 319 of our bare ZrO2 films that had both, one-shot HSE06 differs from self-consistent HSE06 by 0.2% in the energy for each area, +0.05 eV (+0.6%) in the ionisation energy and +0.12 eV (+2.4%) in the gap.", "A dopant's own empty level may be further off. One-shot gaps are wider than self-consistent ones by 10% in TiO2, 32% in CeO2, and within 5% of them in our other compounds that had both.", "A doped film often has several nearly tied forms, and which is lowest can change the vacuum's step by 1 eV, or as much as its whole size."], "doubts": ["Some of these results are doubtful; see the notes after them."], "thickness_at_the_crystal's_density_nm": 1.53, "the_polarisation's_positive_face": "bottom", "segregation_energy_eV_per_N": {"about": "The film's energy with the dopants there, over that with them in its middle.", "in the top layer": {"r²SCAN+rVV10": -1.58, "r²SCAN": -1.546, "PBEsol": -1.501, "LDA": -1.548, "one-shot HSE06": -1.477, "methods_agree_on_the_sign": "yes"}, "in the bottom layer": {"r²SCAN+rVV10": -1.519, "r²SCAN": -1.485, "PBEsol": -1.354, "LDA": -1.367, "one-shot HSE06": -1.423, "methods_agree_on_the_sign": "yes"}}, "about_the_edges": "Against the vacuum beside each face. The film's own edges are its last filled and first empty levels, wherever in the film they lie.", "the_undoped_film's_own_edges_eV": {"r²SCAN+rVV10": {"top": {"ionisation_energy": 5.89, "electron_affinity": 1.75}, "bottom": {"ionisation_energy": 6.8, "electron_affinity": 2.66}, "gap": 4.14}, "one-shot HSE06": {"top": {"ionisation_energy": 6.64, "electron_affinity": 1.3}, "bottom": {"ionisation_energy": 7.55, "electron_affinity": 2.22}, "gap": 5.34}}, "about_the_sites": "Coordinations are Hoppe's effective ones, with their weighted bond lengths, and charges are Bader's.", "with_the_dopants": {"in the top layer": {"search": "PET-MAD relaxed 942 starts, of which 0 left the phase, and r²SCAN+rVV10 relaxed 3. Of PET-MAD's starts, 1 came from the forms that like dopants or hosts take. The others ended +0.05 and +0.23 eV from this one.", "r²SCAN+rVV10_change_in_the_bonds_far_from_them_A": 0.0, "that_change_in_each_layer_from_the_top_A": [0.06, 0.02, 0.01, 0.0, 0.0, 0.0], "solution_energy_eV_per_N": {"r²SCAN+rVV10": 0.108, "r²SCAN": 0.101, "PBEsol": 0.05, "LDA": 0.08, "one-shot HSE06": 0.053, "methods_agree_on_the_sign": "yes"}, "change_from_the_undoped_film_in_the_top's_vacuum_over_the_bottom's_eV": {"r²SCAN+rVV10": 0.88, "r²SCAN": 0.88, "PBEsol": 0.87, "LDA": 0.89}, "the_film's_own_edges_eV": {"r²SCAN+rVV10": {"top": {"ionisation_energy": 6.78, "electron_affinity": 2.63}, "bottom": {"ionisation_energy": 6.81, "electron_affinity": 2.67}, "gap": 4.14}, "one-shot HSE06": {"top": {"ionisation_energy": 7.52, "electron_affinity": 2.19}, "bottom": {"ionisation_energy": 7.56, "electron_affinity": 2.22}, "gap": 5.34}}, "r²SCAN+rVV10_sites": [{"what": "N", "depth_under_the_top_layer_A": -1.37, "as": "1 NH2 on 2 cations at 2.32 Å, -0.65 e"}, {"what": "F", "depth_under_the_top_layer_A": -1.23, "distances_to_those_before_A": [4.61], "as": "1 F on 1 cation at 2.06 Å, -0.79 e"}]}, "in the middle": {"search": "PET-MAD relaxed 578 starts, of which 1 left the phase, and r²SCAN+rVV10 relaxed 5. Of PET-MAD's starts, 1 came from the forms that like dopants or hosts take. The others ended +0.07, +0.07, +0.13 and +0.15 eV from this one.", "r²SCAN+rVV10_change_in_the_bonds_far_from_them_A": 0.03, "that_change_in_each_layer_from_the_top_A": [0.01, 0.02, 0.05, 0.12, 0.07, 0.04], "solution_energy_eV_per_N": {"r²SCAN+rVV10": 1.688, "r²SCAN": 1.647, "PBEsol": 1.551, "LDA": 1.627, "one-shot HSE06": 1.53, "methods_agree_on_the_sign": "yes"}, "change_from_the_undoped_film_in_the_top's_vacuum_over_the_bottom's_eV": {"r²SCAN+rVV10": 0.13, "r²SCAN": 0.13, "PBEsol": 0.12, "LDA": 0.12}, "the_film's_own_edges_eV": {"r²SCAN+rVV10": {"top": {"ionisation_energy": 5.42, "electron_affinity": 1.92}, "bottom": {"ionisation_energy": 6.2, "electron_affinity": 2.7}, "gap": 3.5}, "one-shot HSE06": {"top": {"ionisation_energy": 6.04, "electron_affinity": 1.47}, "bottom": {"ionisation_energy": 6.82, "electron_affinity": 2.25}, "gap": 4.57}}, "r²SCAN+rVV10_sites": [{"what": "F", "depth_under_the_top_layer_A": 8.29, "as": "1 F on 3 cations at 2.30 Å, -0.82 e"}, {"what": "N", "depth_under_the_top_layer_A": 6.42, "distances_to_those_before_A": [3.34], "as": "1 N on 4 cations at 2.14 Å, -1.67 e"}]}, "in the bottom layer": {"search": "PET-MAD relaxed 1114 starts, of which 0 left the phase, and r²SCAN+rVV10 relaxed 2. Of PET-MAD's starts, 1 came from the forms that like dopants or hosts take. The others ended +0.12 eV from this one.", "r²SCAN+rVV10_change_in_the_bonds_far_from_them_A": 0.0, "that_change_in_each_layer_from_the_top_A": [0.0, 0.0, 0.01, 0.01, 0.03, 0.07], "solution_energy_eV_per_N": {"r²SCAN+rVV10": 0.168, "r²SCAN": 0.162, "PBEsol": 0.197, "LDA": 0.26, "one-shot HSE06": 0.106, "methods_agree_on_the_sign": "yes"}, "change_from_the_undoped_film_in_the_top's_vacuum_over_the_bottom's_eV": {"r²SCAN+rVV10": 0.5, "r²SCAN": 0.5, "PBEsol": 0.49, "LDA": 0.5}, "the_film's_own_edges_eV": {"r²SCAN+rVV10": {"top": {"ionisation_energy": 5.91, "electron_affinity": 1.86}, "bottom": {"ionisation_energy": 6.32, "electron_affinity": 2.28}, "gap": 4.04}, "one-shot HSE06": {"top": {"ionisation_energy": 6.66, "electron_affinity": 1.42}, "bottom": {"ionisation_energy": 7.07, "electron_affinity": 1.83}, "gap": 5.24}}, "r²SCAN+rVV10_sites": [{"what": "N", "depth_under_the_top_layer_A": 14.11, "as": "1 NH2 on 2 cations at 2.29 Å, -0.61 e"}, {"what": "F", "depth_under_the_top_layer_A": 13.98, "distances_to_those_before_A": [2.95], "as": "1 F on 2 cations at 2.20 Å, -0.78 e"}]}}, "r²SCAN+rVV10_structure_with_the_dopants_in_the_top_layer": {"cell_A": [[5.062, 0.0, 0.0], [0.0, 10.546, 0.0], [0.0, 0.0, 30.6]], "fractional_positions": {"H": "0.5111 0.1432 0.7719; 0.2927 0.0444 0.7527; 0.6864 0.4571 0.2415; 0.3060 0.1861 0.2281", "N": "0.4397 0.1057 0.7436", "O": "0.9920 0.9079 0.7393; 0.5060 0.3827 0.7360; 0.9121 0.6708 0.6817; 0.9427 0.1647 0.6807; 0.0459 0.4189 0.6791; 0.4867 0.8694 0.6677; 0.9808 0.9017 0.6564; 0.4528 0.6085 0.6561; 0.4639 0.1161 0.6554; 0.5355 0.3630 0.6537; 0.9256 0.5705 0.5956; 0.0776 0.3147 0.5935; 0.9438 0.0701 0.5900; 0.0716 0.8100 0.5864; 0.5516 0.8838 0.5775; 0.4691 0.6345 0.5733; 0.5471 0.3820 0.5732; 0.4709 0.1325 0.5726; 0.0859 0.4377 0.5129; 0.9305 0.1848 0.5100; 0.0866 0.9357 0.5090; 0.9433 0.6812 0.5077; 0.5484 0.3671 0.4909; 0.5568 0.8666 0.4904; 0.4670 0.1158 0.4903; 0.4750 0.6170 0.4895; 0.0853 0.3138 0.4317; 0.9297 0.0622 0.4283; 0.0994 0.8093 0.4281; 0.9256 0.5608 0.4275; 0.5402 0.3834 0.4086; 0.4616 0.1300 0.4080; 0.4673 0.6322 0.4053; 0.5610 0.8812 0.4047; 0.8988 0.2010 0.3530; 0.0920 0.9376 0.3504; 0.9359 0.6894 0.3487; 0.0793 0.4431 0.3487; 0.4334 0.1273 0.3265; 0.5322 0.3690 0.3262; 0.5505 0.8759 0.3187; 0.4707 0.6217 0.3182; 0.8712 0.0580 0.2829; 0.0564 0.3083 0.2707; 0.1190 0.8229 0.2662; 0.9254 0.5729 0.2636; 0.5367 0.3980 0.2428; 0.4271 0.1251 0.2407", "F": "0.4432 0.6687 0.7390", "Zr": "0.1910 0.7826 0.7036; 0.7492 0.0088 0.6984; 0.2968 0.2645 0.6967; 0.6929 0.5007 0.6963; 0.7476 0.7405 0.6197; 0.2650 0.9798 0.6135; 0.2678 0.4868 0.6131; 0.7378 0.2308 0.6128; 0.7367 0.5176 0.5322; 0.2742 0.2643 0.5312; 0.7433 0.0141 0.5309; 0.2773 0.7639 0.5303; 0.2685 0.4861 0.4502; 0.7364 0.2314 0.4488; 0.7511 0.7337 0.4477; 0.2743 0.9824 0.4476; 0.2603 0.2667 0.3691; 0.7207 0.5124 0.3662; 0.3003 0.7702 0.3643; 0.7382 0.0242 0.3632; 0.8060 0.7368 0.2902; 0.2334 0.9968 0.2862; 0.2342 0.4702 0.2853; 0.7027 0.2352 0.2836"}}, "notes_on_the_results": {"doubts": ["With the host's own atoms put back, the film with the dopants in the bottom layer relaxes in PET-MAD to 0.55 eV over the undoped film, so its values probably include a lasting rearrangement of the host or its protons."]}, "run_times": ["a crystal's r²SCAN+rVV10 relaxation in VASP, with steps from PET-MAD (12 atoms): 1,361 s on 16 vCPUs (AMD EPYC).", "a search of the faces with the learned potential PET-MAD, 4 runs (36 to 78 atoms): 276 to 700 s each on 16 vCPUs (AMD EPYC, Intel Xeon).", "a film's r²SCAN+rVV10 relaxation in VASP, with steps from PET-MAD, 13 runs (78 atoms): 842 to 1,413 s each on 16 vCPUs (AMD EPYC, Intel Xeon).", "a search of the dopants' sites with the learned potential PET-MAD, 16 runs (78 atoms): 158 to 440 s each on 32 vCPUs (AMD EPYC, Intel Xeon).", "a search of the dopants' sites with the learned potential PET-MAD, 3 runs (78 atoms): 22 to 35 s each on 8 vCPUs (AMD EPYC, Intel Xeon).", "a film's single points in VASP, in r²SCAN+rVV10, r²SCAN, PBEsol and the LDA, with Bader's charges by critic2, 4 runs (78 atoms): 1,467 to 3,666 s each on 16 vCPUs (AMD EPYC).", "a film's one-shot HSE06 single point in VASP, after one in r²SCAN+rVV10, 4 runs (78 atoms): 845 to 1,466 s each on 32 vCPUs (AMD EPYC, Intel Xeon).", "a crystal's single points in VASP, in r²SCAN+rVV10, r²SCAN, PBEsol and the LDA, with Bader's charges by critic2 (24 atoms): 511 s on 8 vCPUs (AMD EPYC).", "a crystal's one-shot HSE06 single point in VASP, after one in r²SCAN+rVV10 (24 atoms): 177 s on 16 vCPUs (AMD EPYC).", "a molecule's r²SCAN+rVV10 relaxation in VASP, and its single points in the other functionals, 3 runs (2 to 4 atoms): 344 to 496 s each on 16 vCPUs (AMD EPYC, Intel Xeon)."]}